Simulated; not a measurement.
{"compound": "Hg(SiMe3)2", "formula": "C6H18HgSi2", "g_per_mol": 347.0, "ligands_with_charges_guessed_from_their_bond_lengths": {"SiMe3": "C[Si-](C)C, bound by 1 Si"}, "crystal": "The start is a measured structure (at 173 K, Pickett et al., 2000, doi:10.1107/S0108270199016339; COD 2010787). As it's used here, it's in Ccce and is made of molecules, with 4 C6H18HgSi2 in a primitive cell.", "method": "Plane-wave PAW DFT in VASP 6.6.1, at 520 eV, without spin–orbit coupling. rev-vdW-DF2 relaxed the crystal, with its cell and in its starting symmetry unless a mode at Γ proved clearly unstable, and the free molecule. r²SCAN-D4, r²SCAN+rVV10 and, in all but the dearest crystals, PBE0-D4 are single points on those structures. The compound is taken to stay this crystal and to evaporate whole: melting, other crystal forms, the loss of a ligand and decomposition weren't calculated, so a value doesn't show that it can be sublimed. Each molecule is in a cube that keeps it over 9 Å from its images, with a dipole correction. The crystal's k-mesh is 2×2×2 for its energies, in a primitive cell of 8.9×11.5×11.5 Å, and repeats over at least 10.5 Å for its relaxation. PBE0's exact exchange is cut off at 7 Å in both phases. No larger or smaller molecule was tried in the vapour. Every method shares rev-vdW-DF2's harmonic vibrations. The crystal has no thermal expansion or disorder, which overstates the entropy of sublimation and the pressure. The gas is ideal, with one conformer and any mirror image. Above its melting point the real pressure is the liquid's, which is lower. The vibrations come from finite differences, of 0.007 Å in the gas and 0.007 Å in the crystal, in a cell of 216 atoms at one k-point, with Phonopy and no dipole–dipole correction. Imaginary modes count as real, and none as under 8 cm⁻¹. By our own approximation, each group that can turn has a weak further spring, so that its entropy tends to a free rotor's and doesn't grow without limit.", "known_errors": ["In a check against measurements, rev-vdW-DF2 met our marks for enthalpies and temperatures, but missed our mark for changes between like compounds. They're mostly halides, carbonyls, cyclopentadienyls and β-diketonates, with no amide or alkoxide. Some vibrations, single points and gases' shapes were redone after its first scores.", "On 69 measured crystals the enthalpy's mean error was 13% in rev-vdW-DF2, 13% in r²SCAN-D4, 19% in r²SCAN+rVV10 and 11% in PBE0-D4, with biases of +8%, +3%, +17% and +3%. Part of that is the measurements', as two of one compound differ by 13% on average, in the 39 that have several. In rev-vdW-DF2 the change between 92 like pairs was off by 14 kJ/mol (81% of its mean size), with the right sign in 40 of the 53 changes of 10 kJ/mol or more.", "On 29, the kelvins at which a measured pressure is reached were off by 8%, 12%, 8% and 12%, in that order of methods, and the pressures by a mean 1.0, 1.6, 1.0 and 1.7 powers of ten. For the 16 metal-organics, hypothetical packings included, log10 of the calculated pressure over the measured one averaged +1.2, +1.9, +0.1 and +2.4, and 9 M(acac)3's entropies of sublimation were 12 to 20% too high, which r²SCAN+rVV10's high enthalpies offset.", "Hypothetical packings were off by 24% in 25 enthalpies and 15% in 6 temperatures, in rev-vdW-DF2. The worst temperature, ZrBr4's, was off by -44%.", "A second DFT program, our DFT code, repeated 44 early crystals' static energies on the same structures. It differed by a mean 1.5% in r²SCAN+rVV10, but was always lower in rev-vdW-DF2: by 4 to 7% for compounds with carbon, and by up to 18% for halides.", "In small crystals, 680 eV (six tested) or finer grids (five) moved the static energies by 0.6% at most. Another 3 Å on the least vacuum and the mesh's least repeat (eleven) moved them by up to 0.3%, or 2% in SbI3. A larger cell for the vibrations moved six crystals' entropies by up to 1.6%, and their lowest optical modes by up to 7%, but in 39 whose first cell had forces of over 0.04 eV/Å it moved the entropy by up to 6%, and in 17 of those a low mode by 10 to 58%. ", "For a random 30 early molecules of over 35 atoms, a longer search of the gas's shapes, from another seed, gained at most 0.6 kJ/mol (0.3% of the static energy). "], "spin": {"net_unpaired_electrons": "0", "about": "No other spin of the crystal's own molecule was calculated."}, "sublimation": [{"change": "Hg(SiMe3)2, crystal → Hg(SiMe3)2, gas", "static_energy_kJ_per_mol": {"rev-vdW-DF2": 93.4, "r²SCAN-D4": 88.9, "r²SCAN+rVV10": 97.8, "PBE0-D4": 87.6, "range": "10.2 kJ/mol, 11% of their mean size"}, "enthalpy_at_298_K_kJ_per_mol": {"rev-vdW-DF2": 89.0, "r²SCAN-D4": 84.5, "r²SCAN+rVV10": 93.4, "PBE0-D4": 83.2, "range": "10.2 kJ/mol, 12% of their mean size"}, "entropy_at_298_K_and_1_bar_J_per_mol_K": 206, "zero_point_change_kJ_per_mol": -2.5}], "vapour_pressure_over_the_crystal": {"°C": [25, 75, 125], "log10_Pa": {"r²SCAN-D4": [1.0, 3.1, 4.6], "r²SCAN+rVV10": [-0.6, 1.7, 3.5], "PBE0-D4": [1.2, 3.3, 4.8]}, "K_at_which_it_is_133_Pa_(1_Torr)": {"rev-vdW-DF2": 341, "r²SCAN-D4": 324, "r²SCAN+rVV10": 358, "PBE0-D4": 319, "range": "39 K, 12% of their mean size"}}, "parts_of_the_first_static_energy_kJ_per_mol": {"parting_the_rigid_molecules_in_rev-vdW-DF2": 94.6, "their_relaxing_in_the_gas_in_rev-vdW-DF2": -1.2, "the_D4_term_of_r²SCAN-D4": 51.4, "the_D4_term_of_PBE0-D4": 93.3}, "in_rev-vdW-DF2": {"mean_bonds_Å": {"measured": {"Hg–Si": 2.491}, "relaxed_crystal": {"Hg–Si": 2.528}, "gas": {"Hg–Si": 2.533}}, "crystal": {"density_g_per_cm3": 1.988, "short_contacts_between_molecules_Å": {"H···H": 2.26, "C···H": 3.05, "Si···H": 3.51, "Hg···Hg": 3.07}, "lowest_optical_modes_at_Γ_cm-1": "17i 15i 14i 15 22 24 31 34 34 46 46 47", "space_group": "Ccce", "hall_symbol": "C 2 2 -1ac", "cell_Å_and_degrees": [14.69, 17.662, 8.937, 90.0, 90.0, 90.0], "fractional_sites": "Hg 0.6046 0.0000 0.0000; Si 0.6045 0.8939 0.1899; C 0.4905 0.8832 0.2877; C 0.6932 0.9124 0.3397; C 0.6324 0.7995 0.1001; H 0.4939 0.8367 0.3701; H 0.4358 0.8692 0.2076; H 0.4704 0.9350 0.3481; H 0.6850 0.9692 0.3892; H 0.7625 0.9090 0.2926; H 0.6874 0.8703 0.4305; H 0.6376 0.7547 0.1860; H 0.6978 0.8020 0.0400; H 0.5797 0.7823 0.0191"}, "gas": {"Hg(SiMe3)2": {"search": "The learned potential OrbMol-v2 relaxed 16 shaken starts, with any groups turned, and no other isomer tried. DFT relaxed the shape that it has in the crystal's start, and the potential's lowest. They ended within 0.3 kJ/mol.", "ligand_atoms_at_bonding_distance": "Hg has 2 Si", "dipole_D": 0.0, "symmetry_within_0.3_Å_with_its_nearly_free_rotors_taken_as_round": {"symmetry_number": 6}, "lowest_modes_cm-1": "5 31 31 99 99 136 144 144 152 155 155 170", "structure_Å": "Hg 0.000 0.000 0.000; Si -1.521 1.280 -1.570; Si 1.521 -1.280 1.570; C -2.205 2.839 -0.737; C -2.994 0.219 -2.110; C -0.592 1.819 -3.131; C 2.460 -0.104 2.721; C 2.801 -2.291 0.606; C 0.531 -2.480 2.651; H -2.864 3.386 -1.434; H -1.398 3.523 -0.431; H -2.795 2.594 0.160; H -3.603 -0.099 -1.249; H -2.667 -0.689 -2.641; H -3.648 0.790 -2.792; H -1.268 2.373 -3.805; H -0.199 0.954 -3.688; H 0.257 2.477 -2.892; H 3.116 -0.676 3.399; H 1.773 0.491 3.342; H 3.092 0.598 2.155; H 3.440 -1.648 -0.018; H 2.321 -3.029 -0.056; H 3.456 -2.842 1.303; H 1.206 -3.031 3.328; H -0.013 -3.221 2.044; H -0.208 -1.951 3.273"}}}, "doubts": ["Some of these results are doubtful; see the notes after them."], "notes_on_the_results": {"doubts": ["Free Hg(SiMe3)2 has 1 mode under 15 cm⁻¹ in size. Unless it's only a group's turning, such a mode swings too far in the harmonic model, and each may overstate the pressure two to four times."]}, "run_times": ["r²SCAN single point on a molecule, to choose its spin, in VASP (27 atoms): 54 s on 16 vCPUs (AMD EPYC).", "rev-vdW-DF2 relaxation of a crystal and its cell in VASP (108 atoms): 238 s on 16 vCPUs (Intel Xeon).", "rev-vdW-DF2 force constants of a crystal by finite differences in VASP, 2 runs (216 atoms): 2,803 to 2,889 s each on 32 vCPUs (Intel Xeon).", "phonons and free energies from the force constants, in Phonopy (108 atoms): 6 s on 4 vCPUs (Intel Xeon).", "single points on a crystal, up to r²SCAN+rVV10, in VASP (108 atoms): 280 s on 16 vCPUs (AMD EPYC).", "single points on a crystal, up to PBE0, in VASP (108 atoms): 3,000 s on 16 vCPUs (AMD EPYC).", "rev-vdW-DF2 single point on a molecule in its crystal's shape, in VASP (27 atoms): 69 s on 16 vCPUs (Intel Xeon).", "a search of a molecule's shapes, with the learned potential OrbMol-v2 (27 atoms): 22 s on 8 vCPUs (AMD EPYC).", "rev-vdW-DF2 relaxation of a molecule in VASP, 2 runs (27 atoms): 245 to 284 s each on 16 vCPUs (Intel Xeon).", "rev-vdW-DF2 force constants of a molecule by finite differences in VASP (27 atoms): 1,494 s on 16 vCPUs (AMD EPYC).", "single points on a molecule, up to r²SCAN+rVV10, in VASP (27 atoms): 288 s on 16 vCPUs (AMD EPYC).", "single points on a molecule, up to PBE0, in VASP (27 atoms): 315 s on 16 vCPUs (AMD EPYC)."]}